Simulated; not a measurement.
{"what": "The passage of one Mo atom through graphene with a four-atom hole (one C and its three neighbours).", "series": ["Metals through graphene with a four-atom hole (one C and its three neighbours) (the metal changes)", "Mo through openings in graphene (the opening changes)"], "method": "Plane-wave PAW DFT in our DFT code, with a smooth cutoff about 450 eV, Gaussian smearing of 0.05 eV, a dipole correction and a search for lower electronic states at each minimum and top. Structures, and every value that names no other method, are from r²SCAN+rVV10 on a shifted 2×2 k-mesh, at its own lattice constant. The values of HSE06+rVV10, rev-vdW-DF2, RPBE are single points at those structures, and not their own minima or saddles. HSE06's rVV10 has our DFT code's own fitted damping. RPBE has no dispersion. Each value under energies includes the change that r²SCAN+rVV10 gave on a shifted 4×4 k-mesh. The periodic cell is neutral, with one guest, and the sheet free-standing, with no substrate, metal film or field. Energies are static, with no zero-point or thermal terms, and with collinear spin and no spin–orbit coupling.", "search": "The learned potential PET-MAD-S 1.6 proposed the structures: it dropped the atom on up to ten spots of each face (or of one, where they're alike) and put it at 16 random places in the sheet, all within 3.0 Å of the defect's middle. The minima and tops given here were then relaxed in r²SCAN+rVV10, with every atom free and the cell fixed, the tops by a climbing elastic band. The atom was also dropped into the widest channel in r²SCAN+rVV10 itself. The path is the lowest over all those hops, which may be joined through copies by symmetry. Hops that looked far lower than the highest weren't climbed. No path was tried on which the atom stays behind in place of one of the sheet's, so a lower route may exist. The landings and the path were chosen on the coarser k-mesh. In choosing the deepest minimum, one more within 0.15 eV of the lowest was also compared on the finer one.", "lab_check": "The barriers are unchecked, as we found no measured one for a metal's passage through a known opening. Against related measurements, mostly on supported sheets or bulk crystals, r²SCAN+rVV10 missed two of our marks. Taking a top under the free atom's energy plus 0.3 eV as passable, it gave 4 of 5 reported outcomes (3 of them inferred with DFT's help), but not the only one that was blocked, Au at bilayer silica. For K on graphene it gave a binding 46% (0.46 eV) stronger, and a height just over 7% lower, than those on graphite, against marks of 25% and 7%. It met our marks on 6 bond lengths in graphene's holes (1.2% off on average; 4 are EXAFS fits of N-doped carbon powders) and on adatoms' sites and magnetism (5 of 6 right, but not Co's site).", "known_errors": "The search can miss a lower path or minimum. A second one, with other random starts and twice the effort, moved 5 of 58 random cases' barriers by over 0.1 eV: one down by 0.4 eV (53%), and four up by 8 to 14%. Another learned potential led DFT to a barrier over 0.1 eV lower in 2 of 27 (by 4 to 5%), and to such a deeper minimum in 1 of 28 (by 7% of its binding). Cells about twice as large moved 10 barriers by 0.05 eV on average (1.5% of their mean, but 45% of the smallest), and their binding energies by up to 7%, though the cases that depend most on the k-mesh weren't among them. In 4 cases VASP, on the same structures, differed by up to 0.02 eV in the barrier (at most 8%) and up to 0.13 eV in the binding energy (29% of that one).", "definitions": "A minimum counts if the guest has pulled none of the sheet's atoms from its place and lies within 3.8 Å of the defect's axis, or else only where no other was found. A landing is the lowest such one that an atom dropped from that side relaxed into, which can lie within the sheet, or at which the proposed paths stopped at over 0.5 Å from the middle on that side, if the way from there has the same top. A barrier is the path's top over that landing, so it leaves out the energy to get away again afterwards. The binding energy is the free atom's and the empty sheet's, less that of the deepest minimum that counts, which needn't lie on the path. A height is over the sheet's middle plane, as that lies about the atom. The solid metal is bcc Mo.", "empty_sheet": {"cell": "C68", "unstrained_lattice_constant_A": 2.455, "faces_are_alike": true, "widest_straight_channel_radius_to_the_nuclei_A": 2.25, "buckling_A": 0.0, "cell_moment_muB": {"r²SCAN+rVV10": 1.0, "HSE06+rVV10": 1.0, "rev-vdW-DF2": 0.0, "RPBE": 0.0}, "about_the_moments": "On the finer k-mesh r²SCAN+rVV10 gives the cell 1.22 μB, so these moments, and the splitting of any levels, come partly from the coarser one.", "work_function_of_the_upper_face_eV": 4.84, "about": "This is the lowest form that was found from starts near the plain cut. One whose atoms have hopped to other sites could be lower.", "largest_move_as_the_opening_relaxed_A": 0.43}, "free_atom_moment_muB": {"r²SCAN+rVV10": 6.0, "HSE06+rVV10": 6.0, "rev-vdW-DF2": 6.0, "RPBE": 6.0}, "outcome": "From above the atom relaxes as far as it does from below, so no barrier was found on the way in. What holds it back is the depth of its minimum. In r²SCAN+rVV10 the opening holds the atom 4.6 eV more tightly than the perfect sheet does, so getting away costs more than passing.", "energies": {"barrier_from_above_eV": {"r²SCAN+rVV10": 0.0}, "binding_energy_eV": {"r²SCAN+rVV10": 4.92, "HSE06+rVV10": 5.03, "rev-vdW-DF2": 5.0, "RPBE": 3.64}, "deepest_minimum_over_the_solid_metal_eV": {"r²SCAN+rVV10": 1.07}, "deepest_minimum_over_an_adatom_on_the_perfect_sheet_eV": {"r²SCAN+rVV10": -4.63, "HSE06+rVV10": -4.76, "rev-vdW-DF2": -4.65, "RPBE": -3.81}}, "agreement": {"binding_energy": "The 4 functionals span 1.39 eV (28% of r²SCAN+rVV10's value), and agree on the sign."}, "landing_from_above": {"height_A": 0.01, "nearest_neighbours_A": {"C": [2.1, 2.1, 2.29, 2.29]}, "guest_hirshfeld_moment_muB": 2.25, "guest_bader_charge_e": 1.35, "sheet_bonds_opened": ["C–C from 1.73 to 2.50 Å", "C–C from 1.74 to 2.50 Å"], "largest_move_of_a_sheet_atom_A": 0.63, "cell_moment_muB": {"r²SCAN+rVV10": 2.0, "HSE06+rVV10": 2.0, "rev-vdW-DF2": 1.75, "RPBE": 1.94}, "about_the_moments": "On the finer k-mesh r²SCAN+rVV10 gives the cell 1.69 μB, so these moments, and the splitting of any levels, come partly from the coarser one.", "work_function_of_the_upper_face_eV": 4.81}, "structures": {"about": "Cartesian positions in Å, from r²SCAN+rVV10, of the guest and of 24 of the sheet's atoms about its way.", "cell": [[14.728, 0.0, 0.0], [-7.364, 12.755, 0.0], [0.0, 0.0, 14.0]], "empty": ["C -0.87 2.08 0.00", "C -1.16 3.49 0.00", "C 2.44 -4.18 0.00", "C 1.37 -1.79 0.00", "C 2.44 -2.75 0.00", "C 2.23 -0.29 0.00", "C 3.61 -0.74 0.00", "C 0.87 2.08 0.00", "C 2.08 1.20 0.00", "C 0.00 4.28 0.00", "C 1.16 3.49 0.00", "C 3.71 -2.14 0.00", "C 3.50 2.02 0.00", "C -3.61 -0.74 0.00", "C -2.44 -4.19 0.00", "C -1.20 -4.85 0.00", "C -3.71 -2.14 0.00", "C -2.44 -2.76 0.00", "C -2.24 -0.28 0.00", "C -3.50 2.02 0.00", "C -2.09 1.21 0.00", "C 0.00 -4.04 0.00", "C -1.37 -1.79 0.00", "C 0.00 -2.41 0.00"], "landing_from_above": ["Mo 0.00 -0.46 0.01", "C -0.99 2.22 0.00", "C -1.17 3.60 -0.01", "C 2.43 -4.28 -0.01", "C 1.12 -2.23 0.01", "C 2.39 -2.85 0.00", "C 2.24 0.01 0.01", "C 3.53 -0.67 0.00", "C 0.99 2.22 0.01", "C 2.24 1.42 0.01", "C 0.00 4.37 0.00", "C 1.17 3.60 0.01", "C 3.60 -2.10 0.00", "C 3.55 2.13 0.00", "C -3.53 -0.67 0.02", "C -2.43 -4.28 0.01", "C -1.24 -5.05 0.00", "C -3.60 -2.10 0.02", "C -2.39 -2.85 0.02", "C -2.24 0.01 0.01", "C -3.55 2.13 0.00", "C -2.24 1.42 0.00", "C 0.00 -4.42 0.00", "C -1.12 -2.23 0.02", "C 0.00 -3.04 0.01"]}, "run_times": ["relaxation with r²SCAN+rVV10 in our DFT code (2 atoms): 4 s on 8 vCPUs (AMD EPYC).", "starting structures, relaxed by the learned potential PET-MAD-S 1.6 (68 atoms): 57 s on 4 vCPUs (AMD EPYC).", "r²SCAN+rVV10 relaxations in our DFT code, with searches for lower electronic states, 23 runs (68 to 69 atoms): 73 to 649 s each on 16 vCPUs (AMD EPYC).", "a search for resting places and paths, by the learned potential PET-MAD-S 1.6 (69 atoms): 137 s on 8 vCPUs (AMD EPYC).", "single points in our DFT code, with searches for lower electronic states, by r²SCAN+rVV10, rev-vdW-DF2, RPBE, 4 runs (1 to 69 atoms): 29 to 347 s each on 16 vCPUs (AMD EPYC, Intel Xeon).", "HSE06+rVV10 single point in our DFT code, started from r²SCAN+rVV10's, with searches for lower electronic states, 3 runs (1 to 69 atoms): 16 to 51 s each on one H200.", "r²SCAN+rVV10 relaxation of the solid metal in our DFT code (1 atoms): 9 s on 8 vCPUs (AMD EPYC)."]}